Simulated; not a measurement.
{"formula": "Ni7Ir2Cu2", "space_group": "P-1", "property": "magnetic ground state among collinear orders", "method": {"name": "r²SCAN", "program": "dft", "known_error": "On metals of V to Ni other than oxides and halides in our tests, it told rightly whether a magnet has a net moment or is an antiferromagnet in 82 of 96, made strong magnets' net moments 14% too large on average, and gave moments to 13 of 22 that have no magnetic order. Its competing phases and elements may have used any of our builds. Put on one zero, their energies agreed within 0.13 meV per atom in nine of ten, but about one magnetic run in fifty ended in another state."}, "notes": ["The moments are spins alone, and a site's is that within a sphere whose radius is about 0.4 of its atom's shortest bond.", "A label such as Ni1 counts that element's sites, in the structure's order.", "The values with spin–orbit coupling rest on a further run, with no atom moved and the spins started along c. All the others leave it out.", "Moments that are too large can reverse the polarisation's sign, as they do in iron.", "In our tests r²SCAN made most magnetic metals' net moments too large, a few by over half. A weak moment can be several times too large, and even a large one may not be real."], "caution": "Some of these results are doubtful; see the notes after them.", "structure": {"cell": {"a": 4.381, "b": 5.643, "c": 5.698, "alpha": 107.73, "beta": 97.01, "gamma": 104.88}, "sites": [["Ni", "1a", 0, 0, 0], ["Ni", "2i", 0.1818, 0.735, 0.6427], ["Ni", "2i", 0.2739, 0.0862, 0.4567], ["Ni", "2i", 0.4617, 0.8245, 0.0952], ["Ir", "2i", 0.3636, 0.4504, 0.2729], ["Cu", "2i", 0.0831, 0.3564, 0.8143]], "relaxed_in": "r²SCAN", "starting_structure": "a calculated one from the Alexandria database"}, "values": {"magnetic_order": "ferromagnetic", "kind_of_order_is_decided_in_this_method": true, "net_moment_μB_per_formula_unit": 6.51, "magnetisation_T": 0.6, "site_moments_μB": {"Ni1": 0.76, "Ni2": 0.83, "Ni3": 0.77, "Ni4": 0.83, "Ir": 0.61, "Cu": 0.07}, "spin_polarisation_at_fermi_level_percent": -54, "with_spin_orbit": {"sizes_of_spin_moments_μB": {"Ni": 0.78, "Ir": 0.56}, "net_spin_moment_μB_per_formula_unit": 6.28}, "without_it_on_the_same_k_points": {"sizes_of_spin_moments_μB": {"Ni": 0.8, "Ir": 0.6}, "net_spin_moment_μB_per_formula_unit": 6.49}, "list_of_orders": [{"order": "parallel spins", "energy_meV_per_magnetic_atom": 0}, {"order": "spins opposed in none of the Ni2–Ni4 pairs at 2.45 Å, none of the Ni3–Ni3 pairs at 2.48 Å, all of the Ir–Ir pairs at 2.54 Å and all of the Ir–Ni3 pairs at 2.56 Å (0.2 μB on Ir)", "energy_meV_per_magnetic_atom": 30}, {"order": "spins opposed in none of the Ni2–Ni4 pairs at 2.45 Å, all of the Ni3–Ni3 pairs at 2.48 Å, none of the Ir–Ir pairs at 2.54 Å and none of the Ir–Ni3 pairs at 2.56 Å (0.3 to 0.7 μB on Ni and 0.3 μB on Ir)", "energy_meV_per_magnetic_atom": 38}, {"order": "spins opposed in all of the Ni2–Ni4 pairs at 2.45 Å and none of the Ni3–Ni3 pairs at 2.48 Å (0.4 μB on Ni and 0.1 μB on Ir)", "energy_meV_per_magnetic_atom": 51}]}, "ground_state": {"method": "r²SCAN", "program": "dft", "energy_above_hull_meV_per_atom": 52}, "notes_on_the_results": {"notes": ["By their coarse meshes of k-points, the list's energies can be several meV off.", "The polarisation is averaged over about 0.1 eV, and is negative since it favours the minority spin.", "This is the lowest state found from 45 collinear starts. The list's distances and energies, per Ni or Ir atom, are from rougher runs with fewer k-points, on the structure relaxed from parallel spins. With the two compared states relaxed and with the full k-points, the best other state lies 28 meV per Ni or Ir atom higher. The list leaves out further states, from +41 up."]}}